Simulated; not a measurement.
{"formula": "K2Ca(SO4)2", "space_group": "R-3m", "property": "refractive index and optical absorption", "method": {"name": "r²SCAN by independent particles, moved to HSE06's gap, without excitons, local fields, phonons or spin–orbit coupling", "program": "dft", "known_error": "In our tests on 54 crystals with direct gaps over 1.2 eV, it missed the refractive index measured below the gap by 3% on average, while Abbe numbers were about a quarter too high, and absorption near the edge was often only half the measured."}, "notes": ["The onsets share the error of HSE06's gap. In our tests on 19 crystals other than halides to which it gave over 6 eV, HSE06 missed the measured gap, mostly an edge of absorption, by 0.65 eV on average, and was usually too narrow.", "The remaining notes are on the crystal's structure and ground state.", "The gap in r²SCAN is typically 20 to 30% too narrow, by our tests."], "structure": {"cell": {"a": 5.382, "c": 20.473}, "sites": [["K", "6c", 0, 0, 0.199], ["Ca", "3a", 0, 0, 0], ["S", "6c", 0, 0, 0.3971], ["O", "6c", 0, 0, 0.3254], ["O", "18h", 0.1505, 0.8495, 0.5786]], "relaxed_in": "r²SCAN", "starting_structure": "a calculated one, made by putting other elements into a structure from the Materials Project or the Crystallography Open Database and relaxing it with the learned potential PET-OMat"}, "values": {"refractive_index_at_long_wavelengths": 1.61, "electronic_permittivity": 2.59, "refractive_index_at_589_nm": 1.62, "birefringence_at_long_wavelengths": 0.002, "birefringence_at_589_nm": 0.002, "abbe_number": 84, "onset_of_direct_absorption_at_1_per_μm_eV": 8.23, "onset_above_band_gap_eV": 0.3, "onset_of_direct_absorption_at_10_per_μm_eV": 8.71, "direct_absorption_at_589_nm_per_μm": 0, "efficiency_of_an_ideal_solar_cell_0.5_μm_thick_by_direct_absorption_percent": 0.0}, "ground_state": {"method": "r²SCAN", "program": "dft", "energy_above_hull_meV_per_atom": 4, "magnetic_order": "none"}, "notes_on_the_results": {"notes": ["Every transition is moved up by 1.15 eV, which makes the least direct gap 7.93 eV, as in HSE06. That is also its band gap.", "The transition across r²SCAN's least direct gap, at Γ, is forbidden or nearly so: its Kane energy 2|p|²/m is under 0.01 eV. The first transition at that point whose mean Kane energy is 1 eV or more lies 1.01 eV higher.", "Direct absorption that is under 1 per μm, but can still matter in a thick piece, begins at the least direct gap of 7.93 eV.", "Some polarisation reaches 1 per μm at 8.21 eV, and at 8.83 eV all of them do, a spread of 0.62 eV. By axis, it is first reached at 8.21 eV across c and 8.83 eV along c.", "Up to 15 eV, the mean ε₂, smoothed by 0.1 eV, has peaks of 1.4 at 9.0 eV, 3.4 at 11.1 eV, 2.8 at 12.9 eV and 2.8 at 14.4 eV."]}, "run_times": {"this_property": ["HSE06 single point with band energies (13 atoms, 36 k-points, bands at 2 k-points): 17 s on 16 vCPUs (Intel Xeon).", "r²SCAN single point with independent-particle optics (13 atoms, 108 k-points, 92 bands, k·p interpolation between the k-points): 26 s on 4 vCPUs (Intel Xeon).", "r²SCAN single point with independent-particle optics (13 atoms, 108 k-points, 1 k-point for the optics, 34 empty bands): 8 s on 4 vCPUs (Intel Xeon).", "Together these used 6.8 vCPU-minutes."]}}